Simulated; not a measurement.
{"formula": "CaNbO2N", "space_group": "P2_1/c", "property": "spin–orbit splittings at the band edges", "method": {"name": "r²SCAN with spin–orbit coupling", "program": "dft", "known_error": "In our tests on 11 semiconductors with no atom heavier than tellurium, r²SCAN's split-off energies were typically 5% under the measured ones (in Carrier and Wei, arXiv:cond-mat/0403409), while its gaps are usually too narrow, and its spin splittings have had only one test against measurement (Sakano et al., arXiv:1205.3005)."}, "notes": ["The bands, and so the gap, were made self-consistent with spin–orbit coupling, with no atom moved.", "The crystal has an inversion, which with time reversal keeps every level twofold, so no band's spins are split."], "values": {"r²SCAN_gap_without_the_coupling_eV": 1.0, "r²SCAN_gap_with_the_coupling_eV": 0.99, "valence_top_at": "Γ", "conduction_bottom_at": "Γ", "valence_spin_splitting_meV": 0, "valence_spin_splitting_coefficient_α_eV_Å": 0, "conduction_spin_splitting_meV": 0, "conduction_spin_splitting_coefficient_α_eV_Å": 0}, "measured": ["Measured on CaNbO2N (alloy, Pnma): band gap 2.16 eV (diffuse reflectance).", "Measured on CaNbNO2 (alloy, Pnma): band gap 2.0 eV.", "Measured on CaNbO2N (Pnma): optical gap 1.9 eV (powder, diffuse reflectance onset)."], "structure": {"cell": {"a": 5.52, "b": 5.644, "c": 9.576, "beta": 124.98}, "sites": [["Ca", "4e", 0.234, 0.0441, 0.7469], ["Nb", "2a", 0, 0, 0], ["Nb", "2d", 0.5, 0, 0.5], ["O", "4e", 0.2363, 0.712, 0.448], ["O", "4e", 0.3422, 0.0245, 0.2505], ["N", "4e", 0.1682, 0.2139, 0.4555]], "relaxed_in": "r²SCAN", "starting_structure": "a calculated one from the Materials Project"}, "ground_state": {"method": "r²SCAN", "program": "dft", "energy_above_hull_meV_per_atom": 62, "magnetic_order": "none"}, "notes_on_the_results": {"notes": ["Without the coupling, neither edge is a threefold level that lies clear of the other bands, so no split-off energy is given.", "The remaining notes are on the crystal's structure and ground state.", "At its size, the gap in r²SCAN is typically 20 to 40% too narrow, by our tests, and can be under half the real one."]}, "run_times": {"this_property": ["r²SCAN+SOC single point with band energies (20 atoms, 36 k-points, with a search for the band edges over many further k-points): 16 s on 16 vCPUs (AMD EPYC)."]}}